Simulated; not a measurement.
{"formula": "Co2RhS4", "space_group": "Imma", "property": "orbital make-up of the electronic states", "method": {"name": "r²SCAN, with Löwdin's projections of the states", "program": "our DFT code", "known_error": "In our tests on 61 crystals, our DFT code and VASP agreed within 0.05 eV on a centre and 1 point on a share nine times in ten, but another choice of orbitals often changes a share by 10 to 60% of itself, and typically moves a centre by 0.1 eV, or by 0.3 for an early metal's d and 0.7 for a metal's p."}, "notes": ["Our DFT code projects the states on free atoms' orbitals, made orthogonal by Löwdin's method, and our own script averages over energy, so counts and shares are approximate.", "A shell's centre is the mean energy of the middle 80% of its filled states, over all its element's atoms, and its marks are the means around their 10% and 90% points. Its count includes its share of the bonds, so a formally empty shell has one too.", "Energies are from the valence-band top, and states are counted down to −12 eV, or −17 for S 3p. A shell may have gaps between its marks, so its centre is a mean and needn't be a level. Weight in a distant band can pull a mark far out, and the centre too.", "The shares of the highest filled and the lowest empty state are means over any states that are degenerate with them. Those within 0.3 eV can differ, since a flatter band nearby can outweigh that state.", "The rest of the states lies in shells that aren't named, such as most elements' outer s, or in no orbital, as between the atoms. Most metals' empty p shells aren't projected on, so their neighbours' counts and shares take in part of that weight.", "The remaining notes are on the crystal's structure and ground state.", "r²SCAN's large moments can open a gap in a chalcogenide or pnictide of Fe, Co or Ni that is really a metal, as FeSe is, though a real gap may also be over twice as wide.", "r²SCAN can choose the wrong magnetic order, or give one to a crystal that really has none."], "structure": {"cell": {"a": 6.781, "b": 6.86, "c": 9.65}, "sites": [["Co", "4c", 0.25, 0.25, 0.25], ["Co", "4e", 0, 0.25, 0.6252], ["Rh", "4a", 0, 0, 0], ["S", "8h", 0, 0.027, 0.2439], ["S", "8i", 0.2357, 0.25, 0.0153]], "relaxed_in": "r²SCAN", "starting_structure": "a calculated one from the Materials Project"}, "values": {"filled_shells": {"Co 3d": {"electrons_per_atom": 7.6, "centre_eV": -2.18, "lower_mark_eV": -4.7, "upper_mark_eV": -0.7}, "Rh 4d": {"electrons_per_atom": 7.8, "centre_eV": -2.8, "lower_mark_eV": -5.7, "upper_mark_eV": -0.8}, "S 3p": {"electrons_per_atom": 4.5, "centre_eV": -4.0, "lower_mark_eV": -6.2, "upper_mark_eV": -1.0}}, "shares_within_0.3_eV_of_the_valence_band_top_percent": {"S 3p": 45, "Co 3d": 37, "Rh 4d": 16, "the rest": 3}, "shares_within_0.3_eV_of_the_conduction_band_bottom_percent": {"Co 3d": 57, "S 3p": 23, "Rh 4d": 11, "the rest": 10}, "shares_of_the_highest_filled_state_percent": {"S 3p": 45, "Rh 4d": 27, "Co 3d": 26, "the rest": 2}, "shares_of_the_lowest_empty_state_percent": {"Co 3d": 39, "S 3p": 26, "Rh 4d": 24, "the rest": 11}}, "ground_state": {"method": "r²SCAN", "program": "our DFT code", "energy_above_hull_meV_per_atom": 6, "magnetic_order": "antiferromagnetic"}, "run_times": {"this_property": ["Our DFT code, r²SCAN single point with density of states (14 atoms, 6×6×6 k-mesh, 12×12×12 k-mesh for the density of states, spin-polarised): 2.3 min on 16 vCPUs (AMD EPYC)."]}}